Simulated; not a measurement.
{"formula": "BiMgO3", "space_group": "R-3", "property": "large polarons", "method": {"name": "r²SCAN, by Fröhlich's model and Feynman's solution of it, from the band masses, the Born charges and the vibrations at Γ", "program": "dft", "known_error": "In our tests on six simple semiconductors and halides, the electrons' coupling lay within 20% of the value that follows from measurements in five (listed by Devreese, arXiv:cond-mat/0004497) and was half of it in CuCl (whose measured phonon we took from memory), and holes, edges of d or f bands and compounds of Pb, Bi or Po weren't tested."}, "notes": ["Spin–orbit coupling is left out. Where an edge is made of the levels of Bi, other than s levels, it can change that carrier's mass severalfold, and the other values change with the mass.", "Masses are in electron masses, at the polar phonons' energy from each band edge, and α is the Fröhlich coupling. The model leaves out short-range forces, which can trap a carrier whatever its α.", "Here k is in the reciprocal vectors of the cell that is given.", "The remaining notes are on the crystal's structure and ground state.", "The gap in r²SCAN is typically 20 to 30% too narrow, by our tests."], "caution": "Some of these results are doubtful; see the notes after them.", "structure": {"cell": {"a": 5.568, "c": 15.047}, "sites": [["Bi", "3a", 0, 0, 0], ["Bi", "3b", 0, 0, 0.5], ["Mg", "6c", 0, 0, 0.1986], ["O", "18f", 0.0157, 0.2981, 0.9088]], "relaxed_in": "r²SCAN", "starting_structure": "a guess, made by putting other elements into another crystal's structure, and relaxing or resizing it with learned potentials"}, "values": {"electron_frohlich_coupling": 1.7, "electron_polaron_binding_meV": 94, "electron_polaron_mass_m_e": 0.99, "hole_frohlich_coupling": 2.91, "hole_polaron_binding_meV": 164, "hole_polaron_mass_m_e": 4.0, "mean_longitudinal_polar_phonon_meV": 54}, "ground_state": {"method": "r²SCAN", "program": "dft", "energy_above_hull_meV_per_atom": 99, "magnetic_order": "none"}, "notes_on_the_results": {"notes": ["ε∞ is 6.02 and ε₀ is 21.8, and 1/ε∞ − 1/ε₀, as a mean over directions, is 0.120. The longitudinal polar modes that screen most lie between 23 and 78 meV. One mean stands for them only roughly.", "Electrons, at the zone-boundary point k = (0.5, 0, 0.5): the conductivity mass is 0.70, and α uses ⟨√m⟩² = 0.75. Summed over the polar modes, α is 1.70, and with a mean phonon of 54 meV the length √(ħ/2mω) is 9.7 Å. The polaron is bound by 93.9 meV, and its mass is 0.99. By direction and band, the masses run from about 0.47 to 1.6 or more, so one mass stands for them only roughly.", "Holes, at a point near k = (0.35, −0.32, 1.35): the conductivity mass is 1.9, and α uses ⟨√m⟩² = 2.2. Summed over the polar modes, α is 2.91, and with a mean phonon of 54 meV the length √(ħ/2mω) is 5.7 Å. The polaron is bound by 164 meV, and its mass is 4.0. With the band's anisotropy, the coupling is taken to add to the polaron's mass as α = 3.42 would in a round band. By direction and band, the masses run from about 0.98 to 5.1 or more, so one mass stands for them only roughly. So heavy a carrier, with so short a length, may really be a small polaron, which this model doesn't describe.", "With so narrow a calculated gap, ε∞ and a light band's mass can be far off, and the polarons' values with them.", "The remaining notes are on the crystal's structure and ground state.", "Learned potentials relaxed some other structures of this formula and put them higher, and DFT didn't calculate them, so one may still be lower."]}, "run_times": {"this_property": ["r²SCAN DFPT Γ-point phonons, permittivity and Born charges with their ground state (10 atoms, 196 k-points, further k-points of its own for the field's response): 53 s on 16 vCPUs (Intel Xeon).", "r²SCAN single point with band energies, 2 runs (10 atoms, 4×4×4 k-mesh): 6 s (bands at 189 k-points) and 12 s (bands at 393 k-points) on 16 vCPUs (Intel Xeon).", "r²SCAN single point with band energies (10 atoms, 4×4×4 k-mesh, bands at 1 k-point): 7 s on 4 vCPUs (Intel Xeon).", "Together these used 19 vCPU-minutes."]}}